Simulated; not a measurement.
{"formula": "Ti2Ni2Pd", "space_group": "P4/mbm", "property": "Bader charges", "method": {"name": "r²SCAN, with Bader's analysis of the density", "program": "our DFT code", "known_error": "In our tests on over 100 crystals, our DFT code's and VASP's mean charges of an element differed by 0.01 e in the median, and by about 0.3 e at most, in perchlorates, where our DFT code's match a calculation with all the electrons."}, "notes": ["A Bader charge is not an oxidation state: in a salt it's usually smaller, and in an alloy it also counts how the atoms share the space.", "Our own script averages the atoms' charges, and gives any maximum of the density on a bond between two like atoms of a non-metal or metalloid to those atoms.", "Electrons between the atoms, as in an electride, count as an atom's unless the density has a maximum there."], "values": {"mean_charges_e": {"Ti": 1.44, "Ni": -1.02, "Pd": -0.83}, "mean_basin_volumes_Å3": {"Ti": 9.6, "Ni": 14.7, "Pd": 18.9}}, "structure": {"cell": {"a": 6.811, "c": 2.911}, "sites": [["Ti", "4g", 0.1713, 0.6713, 0], ["Ni", "4h", 0.3728, 0.8728, 0.5], ["Pd", "2b", 0, 0, 0.5]], "relaxed_in": "r²SCAN", "starting_structure": "a calculated one from the Alexandria database"}, "ground_state": {"method": "r²SCAN", "program": "our DFT code", "energy_above_hull_meV_per_atom": 0, "magnetic_order": "none"}, "run_times": {"this_property": ["Our DFT code, r²SCAN single point with Bader charges (10 atoms, 600 k-points): 37 s on 4 vCPUs (AMD EPYC)."]}}